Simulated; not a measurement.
{"formula": "BaAu2SnS4", "space_group": "C222_1", "property": "Pockels effect", "method": {"name": "r²SCAN perturbation theory for χ⁽²⁾, the Raman tensors and the Born charges, and r²SCAN+rVV10 finite displacements for the vibrations at Γ, in a clamped cell at 0 K and at low optical frequency", "program": "The DFT code, with our own scripts for combining those by Veithen, Gonze and Ghosez's formula", "known_error": "In our tests on three crystals whose gaps in r²SCAN are under 1.5 eV, CdSe's r was 0.9 times the measured one, GaAs's 1.4 times, and CuCl's had the wrong sign."}, "notes": ["r is in Voigt's notation, with x, y and z along a, b and c. Symmetry gives the entries that aren't listed, and all change sign in the inverted crystal.", "Each largest value is over all polarisations of the light and directions of the field. The field's sense, which isn't given, is the one that makes r positive, and its parts' signs follow that.", "A field E changes the refractive index n by −n³rE/2.", "The values leave out spin–orbit coupling."], "caution": "The crystal's structure or ground state is in some doubt; see the notes after the results.", "values": {"largest_r_pm_per_V": 2.29, "largest_n3r_pm_per_V": 40.8, "largest_n3r_over_the_permittivity_along_the_field_pm_per_V": 3.42, "of_the_largest_r": {"light_polarised": "at θ = 90° from z and φ = 45° from x", "field": "along c", "electrons_part_pm_per_V": 1.13, "ions_part_pm_per_V": 1.15, "clamped_permittivity_along_the_field": 11.9, "vibrations_that_give_most": [{"frequency_cm-1": 59, "part_pm_per_V": 1.29, "kinetic_energy": "43% on Au and 40% on Ba"}]}, "r_pm_per_V": {"r63": -2.29, "r41": -2.25, "r52": -0.22}, "electrons_parts_pm_per_V": {"r63": -1.13, "r41": -1.31, "r52": -0.96}, "ions_parts_pm_per_V": {"r63": -1.15, "r41": -0.94, "r52": 0.74}, "refractive_indices_for_light_polarised": {"along a": 2.816, "along b": 2.412, "along c": 2.613}}, "structure": {"cell": {"a": 6.709, "b": 10.991, "c": 10.955}, "sites": [["Ba", "4b", 0, 0.2201, 0.25], ["Au", "8c", 0.003, 0.0932, 0.5971], ["Sn", "4a", 0.499, 0, 0], ["S", "8c", 0.2152, 0.3222, 0.0055], ["S", "8c", 0.2137, 0.4885, 0.3202]], "relaxed_in": "r²SCAN+rVV10", "starting_structure": "a calculated one from the Open Quantum Materials Database"}, "ground_state": {"method": "r²SCAN+rVV10", "program": "dft", "energy_above_hull_meV_per_atom": 0, "magnetic_order": "none"}, "notes_on_the_results": {"notes": ["The electrons' response keeps r²SCAN's own gap, which is about 1.0 eV on its k-mesh, though a mesh can miss the band edges. The cell is clamped, as above its acoustic resonances, so the part that a piezoelectric strain adds is left out.", "The product n³r is largest for about the same light and field as r.", "The ratio of n³r to the clamped permittivity along the field is largest for about the same light and field as r.", "The remaining notes are on the crystal's structure and ground state.", "At its size, the gap in r²SCAN+rVV10 is typically 20 to 40% too narrow, by our tests, and can be under half the real one."]}, "run_times": {"this_property": ["r²SCAN DFPT Raman tensors and χ⁽²⁾ with their ground state (16 atoms, 48 k-points, 196-point k-mesh for the density and further k-points of its own for the field's response): 9.8 min on 16 vCPUs (AMD EPYC).", "r²SCAN+rVV10 finite-difference Γ-point phonons with their ground state (16 atoms, 75 k-points): 3.9 min on 16 vCPUs (AMD EPYC).", "r²SCAN DFPT permittivity and Born charges with their ground state (16 atoms, 75 k-points, further k-points of its own for the field's response): 72 s on 16 vCPUs (AMD EPYC).", "Together these used 3.9 vCPU-hours."]}}